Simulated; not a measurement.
{"formula": "La2GaN3", "space_group": "C2/c", "property": "point defect", "of": {"defect": "La vacancy", "site": ["La", "8f", 0.2395, 0.2068, 0.8491]}, "method": {"name": "HSE06 supercell at one k-point, with the atoms held where r²SCAN left them after a search in PBEsol, and corrected for its size", "program": "VASP 6.6.1, with our DFT code for the band gap and the permittivities, and pydefect 0.10.1 for the correction"}, "notes": ["Only the nearest neighbours are listed, so longer bonds may be left out.", "The remaining notes are on the crystal's structure and ground state.", "The gap in r²SCAN is typically 20 to 30% too narrow, by our tests."], "caution": "Some of these results are doubtful; see the notes after them.", "structure": {"cell": {"a": 5.714, "b": 10.932, "c": 11.993, "beta": 93.48}, "sites": [["La", "8f", 0.2391, 0.1053, 0.4252], ["La", "8f", 0.2395, 0.2068, 0.8491], ["Ga", "8f", 0.2308, 0.4985, 0.3372], ["N", "4e", 0, 0.5982, 0.25], ["N", "4e", 0, 0.9926, 0.25], ["N", "8f", 0.1741, 0.3229, 0.3703], ["N", "8f", 0.2176, 0.1005, 0.0286]], "relaxed_in": "r²SCAN", "starting_structure": "a calculated one from the Materials Project"}, "values": {"host_band_gap_eV": 2.63, "stable_charges": null, "transition_levels": [{"charges": "0/-3", "above_valence_band_eV": null, "below_conduction_band_eV": null}]}, "ground_state": {"method": "r²SCAN", "program": "our DFT code", "energy_above_hull_meV_per_atom": 0, "magnetic_order": "none"}, "notes_on_the_results": {"notes": ["Charges from +3 to −3 were calculated, in a supercell of 72 atoms whose images lie 10.2 Å apart. There, at one mean-value k-point, away from Γ, VASP relaxed 60 defect structures with PBEsol, and then, with r²SCAN, the best at each charge that the defect held. A relaxation stops, often at its first step in the second functional, once it is predicted to gain under 4 meV more in the first or 8 meV in the second, and that gain is counted. One that runs out of steps may have up to 50 meV left. The size correction (after Kumagai and Oba) uses a static permittivity of 35 to 42 by axis. Of two sites it is on the one that is lowest at a charge of −3, by 0.01 eV in PBEsol. Its other charges were started only there, and on another site its levels may differ.", "VASP then ran HSE06 on five of the defect's structures and on the perfect cell, with the atoms held. Those are the states that were stable in r²SCAN or might become so, and the hybrid hasn't tested any other charge. The valence-band top is the perfect cell's highest level, moved by r²SCAN's step from its k-point to the true top, and the gap of 2.6 eV is HSE06's by our DFT code.", "The study in r²SCAN has these doubts. The closed shell at a charge of −1 came out unstable beside a stable open one, from whose structure it wasn't started. So a lower form or spin of it may have been missed, and its energy and levels aren't settled. With the Fermi level at the valence-band top, Ga on La's site and a distant vacancy of Ga together cost 2.2 eV less, so there this vacancy may turn into such a pair. The hybrid ran only on its structures, so a level beside a charge of −1 isn't settled here either.", "As the Fermi level rises through the gap, the defect's charge seems to go from 0 to −3. (0/−3) isn't settled, and came out 1.01 eV above the valence-band top and 1.62 eV below the conduction-band bottom. It takes more than one electron at once (negative U), and there the charge −1 lies 0.55 eV higher and −2 lies 0.44 eV higher. No positive state was found to be stable in the gap.", "Counting from the valence-band top, the study from r²SCAN's energies, in the same gap, has (0/−3) at 0.95 eV. Not all of that study's levels are settled.", "At a charge of −3, its 6 nearest N (at first 2.46 to 2.80 Å away) move by 0.1 to 0.4 Å outwards. At a charge of 0, with one unpaired electron and 74% of the atoms' spin on two N, one N atom nearby moves 2.3 Å, and then has 1 N at 1.34 Å.", "At a charge of −1 or above, the vacancy's holes can bond the anions around it in many ways. So further starting structures brought those anions together, or moved one towards the empty site. The most promising new structures, if any, were also relaxed in r²SCAN, and count where it finds them clearly lower. A still lower one isn't ruled out. Much of the conduction-band bottom lies on La, whose 4f levels r²SCAN misplaces, so the defect's levels are less sure than usual. At a charge of +1, r²SCAN's own state would be stable. It is left out, since this method can't put a further hole's energy on the same footing as the trapped first one's, so the defect may well turn positive.", "HSE06 often makes so wide a gap too narrow, by a few tenths of an eV or, in the widest, by over 2 eV, so levels may lie further from one edge or both than is given, and one just inside the true gap may be missed."], "on_the_method": {"known_error": "This sort of defect wasn't checked systematically, but donors' levels deeper than 0.1 eV were 0.3 eV from measured ones on average, and anion vacancies' 0.5 eV."}}, "run_times": {"this_property": ["Our DFT code, r²SCAN single point (24 atoms, 30 k-points): 16 s on 4 vCPUs (AMD EPYC).", "Our DFT code, HSE06 single point with band energies (24 atoms, 30 k-points, bands at 3 k-points): 4.5 min on 16 vCPUs (AMD EPYC).", "Our DFT code, r²SCAN single point with band energies (24 atoms, 75 k-points, bands at 4 k-points): 12 s on 16 vCPUs (AMD EPYC).", "Our DFT code, r²SCAN DFPT Γ-point phonons, permittivity and Born charges with their ground state (24 atoms, 48 k-points, further k-points of its own for the field's response): 1.7 min on 16 vCPUs (AMD EPYC).", "pydefect, finite-size charge corrections, 85 runs: 1 to 7 s each on 4 vCPUs, summing to 3.7 min.", "Its runs, timed or not, include those on the perfect crystal, and the semilocal search for the defect's structures."]}}